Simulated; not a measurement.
{"formula": "Y4Ni3Al16", "space_group": "P4/mmm", "property": "relaxed structure and formation energy", "method": {"name": "r²SCAN", "program": "dft", "known_error": "On alloys and other crystals with few anions or none in our tests, it missed measured formation enthalpies by 0.05 eV per atom and volumes by 1.5% on average. Its competing phases and elements may have used any of our builds. Put on one zero, their energies agreed within 0.13 meV per atom in nine of ten, but about one magnetic run in fifty ended in another state."}, "notes": ["A learned potential took the relaxation's first steps, and DFT finished it. No distortion of lower symmetry was looked for, except any that an order of spins or orbitals brings, so the crystal may be unstable against one.", "The hull is built from a list of measured and predicted phases of these elements, in the same method. Most of those were relaxed by a learned potential and then loosely by DFT, which in a few left the potential's cell as it was.", "In our tests the cohesive energies of 22 transition metals missed by 0.4 eV per atom on average, and a compound carries its elements' errors in proportion.", "The states at the Fermi level are averaged over about 0.1 eV.", "A label such as Ni1 counts that element's sites, in the structure's order.", "The formation energy is relative to hcp Y (ferromagnetic in r²SCAN, unlike the real metal; the moments lower that metal by about 40 meV per Y atom), ferromagnetic fcc Ni and fcc Al.", "Our list of phases has no other structure of this formula, so none was compared."], "structure": {"cell": {"a": 6.025, "c": 11.059}, "sites": [["Y", "4i", 0, 0.5, 0.1911], ["Ni", "1a", 0, 0, 0], ["Ni", "2e", 0, 0.5, 0.5], ["Al", "2g", 0, 0, 0.2195], ["Al", "2h", 0.5, 0.5, 0.1975], ["Al", "4j", 0.2786, 0.2786, 0], ["Al", "8r", 0.2528, 0.2528, 0.3821]], "relaxed_in": "r²SCAN", "before_relaxation": {"source": "a calculated one from the Alexandria database", "space_group": "P4/mmm", "cell": {"a": 6.063, "c": 11.099}, "sites": [["Y", "4i", 0, 0.5, 0.1909], ["Ni", "1a", 0, 0, 0], ["Ni", "2e", 0, 0.5, 0.5], ["Al", "2g", 0, 0, 0.2206], ["Al", "2h", 0.5, 0.5, 0.1975], ["Al", "4j", 0.2792, 0.2792, 0], ["Al", "8r", 0.2542, 0.2542, 0.3815]]}}, "values": {"formation_energy_eV_per_atom": -0.51, "energy_above_hull_meV_per_atom": 35, "cohesive_energy_eV_per_atom": 4.33, "band_gap_eV": 0.0, "states_at_fermi_level_per_eV_per_atom": 0.23, "unenhanced_sommerfeld_coefficient_mJ_per_K2_per_mol_of_atoms": 0.54, "density_g_per_cm3": 3.98, "volume_Å3_per_atom": 17.46, "magnetic_order": "none", "dimensions_of_bonding": 3, "is_polar": false, "nearest_neighbours_Å": {"Ni–Al": 2.37, "Al–Al": 2.61, "Y–Al": 3.0}, "neighbours": {"Y": "12 Al (4 at 3.00, 6 at 3.01 and 2 at 3.03 Å)", "Ni1": "6 Al (4 at 2.37 and 2 at 2.43 Å) [octahedron]", "Ni2": "8 Al at 2.50 Å [cube]", "Al1 and Al3": "1 Ni at 2.37 to 2.43 Å, 4 Al at 2.67 to 2.89 Å and 4 Y at 3.01 to 3.03 Å", "Al2": "8 Al (4 at 2.89 and 4 at 2.93 Å) and 4 Y at 3.01 Å [cuboctahedron]", "Al4": "2 Ni at 2.50 Å, 7 Al at 2.61 to 3.05 Å and 2 Y at 3.00 Å"}, "shortest_distances_of_other_pairs_Å": {"Y–Ni": 3.42}, "lowest_mixture_of_other_formulas": [{"formula": "YNi3Al9", "space_group": "R32", "share_of_atoms": 0.565, "formation_energy_eV_per_atom": -0.553, "structure_is_by_analogy": true}, {"formula": "YAl2", "space_group": "Fd-3m", "share_of_atoms": 0.261, "formation_energy_eV_per_atom": -0.581, "structure_is_from": "the Materials Project"}, {"formula": "YAl3", "space_group": "P6_3/mmc", "share_of_atoms": 0.174, "formation_energy_eV_per_atom": -0.468, "structure_is_from": "the Materials Project"}], "energy_above_that_mixture_meV_per_atom": 35}, "notes_on_the_results": {"notes": ["The relaxed crystal is itself among the listed phases, one from Alexandria.", "No lower state came from starting with parallel or opposed spins."]}, "run_times": {"relaxation_and_ground_state": ["The learned potential PET-OMat, first guess at the structure, which DFT may not use (23 atoms): 9 s on 4 vCPUs (Intel Xeon).", "r²SCAN single point, 3 runs (23 atoms): from 11 s (96 k-points, light settings) to 23 s (32 k-points, spin-polarised) on 4 vCPUs (AMD EPYC), summing to 46 s.", "r²SCAN single point, 9 runs: from 9 s (23 atoms, 96 k-points, spin-polarised, light settings) to 38 s (46 atoms, 48 k-points, spin-polarised, light settings) on 16 vCPUs (AMD EPYC), summing to 2.7 min.", "r²SCAN relaxation (23 atoms, 100 k-points, 4 steps): 12 s on 16 vCPUs (AMD EPYC).", "r²SCAN single point with band energies (23 atoms, 128 k-points, bands at 65 k-points): 15 s on 16 vCPUs (AMD EPYC).", "Together these used 54 vCPU-minutes."]}}